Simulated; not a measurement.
{"formula": "Li2Cu2HfS4", "space_group": "C2/m", "property": "Bader charges", "method": {"name": "r²SCAN, with Bader's analysis of the density", "program": "our DFT code", "known_error": "In our tests on over 100 crystals, our DFT code's and VASP's mean charges of an element differed by 0.01 e in the median, and by about 0.3 e at most, in perchlorates, where our DFT code's match a calculation with all the electrons."}, "notes": ["A Bader charge is not an oxidation state: in a salt it's usually smaller, and in an alloy it also counts how the atoms share the space.", "Our own script averages the atoms' charges, and gives any maximum of the density on a bond between two like atoms of a non-metal or metalloid to those atoms.", "The values leave out spin–orbit coupling.", "The remaining notes are on the crystal's structure and ground state.", "r²SCAN puts Cu's and Ag's filled d levels too high, so such a compound's gap is typically 0.6 to 1.1 eV too narrow, and can close."], "values": {"mean_charges_e": {"Li": 0.91, "Cu": 0.46, "Hf": 2.2, "S": -1.23}, "mean_basin_volumes_Å3": {"Li": 3.9, "Cu": 12.6, "Hf": 12.1, "S": 26.8}}, "structure": {"cell": {"a": 13.732, "b": 3.645, "c": 7.035, "beta": 120.04}, "sites": [["Li", "4i", 0.1564, 0, 0.5322], ["Cu", "4i", 0.3224, 0, 0.0253], ["Hf", "2a", 0, 0, 0], ["S", "4i", 0.2182, 0, 0.2163], ["S", "4i", 0.4903, 0, 0.7364]], "relaxed_in": "r²SCAN", "starting_structure": "a calculated one, made by putting other elements into a structure from the Materials Project or the Crystallography Open Database and relaxing it with the learned potential PET-OMat"}, "ground_state": {"method": "r²SCAN", "program": "our DFT code", "energy_above_hull_meV_per_atom": 33, "magnetic_order": "none"}, "run_times": {"this_property": ["Our DFT code, r²SCAN single point with Bader charges (9 atoms, 240 k-points): 31 s on 4 vCPUs (Intel Xeon)."]}}